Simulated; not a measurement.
{"formula": "SrCuF6", "space_group": "R-3m", "property": "Bader charges", "method": {"name": "r²SCAN, with Bader's analysis of the density", "program": "our DFT code", "known_error": "In our tests on over 100 crystals, our DFT code's and VASP's mean charges of an element differed by 0.01 e in the median, and by about 0.3 e at most, in perchlorates, where our DFT code's match a calculation with all the electrons."}, "notes": ["A Bader charge is not an oxidation state: in a salt it's usually smaller, and in an alloy it also counts how the atoms share the space.", "Our own script averages the atoms' charges, and gives any maximum of the density on a bond between two like atoms of a non-metal or metalloid to those atoms.", "Electrons between the atoms, as in an electride, count as an atom's unless the density has a maximum there.", "The remaining notes are on the crystal's structure and ground state.", "Without a U, r²SCAN can turn an insulating oxide or halide with moments into a metal.", "r²SCAN can give a metal moments that are too large, or that the real one lacks, and can choose the wrong order."], "caution": "The crystal's structure or ground state is in some doubt; see the notes after the results.", "values": {"mean_charges_e": {"Sr": 1.78, "Cu": 1.82, "F": -0.6}, "mean_basin_volumes_Å3": {"Sr": 15.9, "Cu": 6.4, "F": 12.6}}, "structure": {"cell": {"a": 7.162, "c": 6.618}, "sites": [["Sr", "3a", 0, 0, 0], ["Cu", "3b", 0, 0, 0.5], ["F", "18h", 0.1162, 0.8838, 0.6682]], "relaxed_in": "r²SCAN", "starting_structure": "a calculated one from the Alexandria database"}, "ground_state": {"method": "r²SCAN", "program": "our DFT code", "energy_above_hull_meV_per_atom": 0, "magnetic_order": "ferromagnetic", "kind_of_order_is_decided_in_this_method": false}, "notes_on_the_results": {"notes": ["The remaining notes are on the crystal's structure and ground state.", "The crystal's relaxation moved far from the starting structure.", "The crystal's relaxation began in space group R-3 with 8 atoms in the primitive cell, and ended within 0.03 Å of the higher symmetry of space group R-3m.", "The magnetic order is undecided, since the lowest states are too close to rank with confidence."]}, "run_times": {"this_property": ["Our DFT code, r²SCAN single point with Bader charges (8 atoms, 1,008 k-points, spin-polarised): 67 s on 16 vCPUs (AMD EPYC)."]}}